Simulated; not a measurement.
{"formula": "Rh2GeSi", "space_group": "Pmn2_1", "property": "relaxed structure and formation energy", "method": {"name": "r²SCAN", "program": "dft", "known_error": "On alloys and other crystals with few anions or none in our tests, it missed measured formation enthalpies by 0.05 eV per atom and volumes by 1.5% on average. Its competing phases and elements may have used any of our builds. Put on one zero, their energies agreed within 0.13 meV per atom in nine of ten, but about one magnetic run in fifty ended in another state."}, "notes": ["A learned potential took the relaxation's first steps, and DFT finished it. No distortion of lower symmetry was looked for, except any that an order of spins or orbitals brings, so the crystal may be unstable against one.", "The hull is built from a list of measured and predicted phases of these elements, in the same method. Most of those were relaxed by a learned potential and then loosely by DFT, which in a few left the potential's cell as it was.", "In our tests the cohesive energies of 22 transition metals missed by 0.4 eV per atom on average, and a compound carries its elements' errors in proportion.", "The states at the Fermi level are averaged over about 0.1 eV.", "A label such as Rh1 counts that element's sites, in the structure's order.", "The formation energy is relative to fcc Rh, diamond Ge and diamond Si."], "values": {"formation_energy_eV_per_atom": -0.692, "energy_above_hull_meV_per_atom": 14, "cohesive_energy_eV_per_atom": 5.55, "band_gap_eV": 0.0, "states_at_fermi_level_per_eV_per_atom": 0.38, "unenhanced_sommerfeld_coefficient_mJ_per_K2_per_mol_of_atoms": 0.91, "density_g_per_cm3": 8.88, "volume_Å3_per_atom": 14.33, "magnetic_order": "none", "dimensions_of_bonding": 3, "is_polar": true, "nearest_neighbours_Å": {"Rh–Si": 2.42, "Rh–Ge": 2.47}, "neighbours": {"Rh1": "3 Ge (1 at 2.47 and 2 at 2.48 Å), 3 Si (2 at 2.49 and 1 at 2.52 Å) and 4 Rh (1 at 2.80, 1 at 2.96 and 2 at 3.04 Å)", "Rh2": "3 Si (1 at 2.42 and 2 at 2.43 Å), 3 Ge (1 at 2.52 and 2 at 2.57 Å) and 4 Rh (1 at 2.80, 1 at 2.96 and 2 at 3.04 Å)", "Ge": "6 Rh at 2.47 to 2.57 Å and 2 Si at 2.75 Å", "Si": "6 Rh at 2.42 to 2.52 Å and 2 Ge at 2.75 Å"}, "shortest_distances_of_other_pairs_Å": {"Ge–Ge": 3.17, "Si–Si": 3.17}, "lowest_mixture_of_other_formulas": [{"formula": "RhGe", "space_group": "Pnma", "share_of_atoms": 0.5, "formation_energy_eV_per_atom": -0.558, "structure_is_from": "the Materials Project"}, {"formula": "RhSi", "space_group": "Pnma", "share_of_atoms": 0.5, "formation_energy_eV_per_atom": -0.846, "structure_is_from": "the Materials Project"}], "energy_above_that_mixture_meV_per_atom": 10}, "structure": {"cell": {"a": 3.174, "b": 5.627, "c": 6.421}, "sites": [["Rh", "2a", 0, 0.24, 0], ["Rh", "2a", 0, 0.7543, 0.0956], ["Ge", "2a", 0, 0.5634, 0.7407], ["Si", "2a", 0, 0.0608, 0.3603]], "relaxed_in": "r²SCAN", "before_relaxation": {"source": "a calculated one from the Open Quantum Materials Database", "space_group": "Pmn2_1", "cell": {"a": 3.212, "b": 5.676, "c": 6.457}, "sites": [["Rh", "2a", 0, 0.2382, 0], ["Rh", "2a", 0, 0.7533, 0.0963], ["Ge", "2a", 0, 0.5623, 0.74], ["Si", "2a", 0, 0.0602, 0.3615]]}}, "notes_on_the_results": {"notes": ["The crystal lies 14 meV per atom above another structure of this formula, one from OQMD in space group P2_1/c. That structure has a formation energy of −0.706 eV per atom and 14.4 Å³ per atom, and is listed with 16 atoms in its primitive cell. On its own mesh of k-points, that structure's gap is zero in r²SCAN.", "No lower state came from starting with parallel spins."]}, "run_times": {"relaxation_and_ground_state": ["The learned potential PET-MAD, first guess at the structure, which DFT may not use (8 atoms): 10 s on 4 vCPUs (AMD EPYC).", "r²SCAN single point, 5 runs (8 atoms): from 14 s (270 k-points, light settings) to 38 s (792 k-points) on 4 vCPUs (Intel Xeon), summing to 2.3 min.", "r²SCAN relaxation (8 atoms, 320 k-points, 6 steps): 16 s on 16 vCPUs (AMD EPYC).", "r²SCAN single point with band energies (8 atoms, 360 k-points, bands at 328 k-points): 17 s on 16 vCPUs (Intel Xeon).", "Together these used 19 vCPU-minutes."]}}